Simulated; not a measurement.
{"series": "Core levels after adsorption of GaCl3 on the close-packed faces of bare metals", "what_changes": "the metal", "about": "These values are gathered from the members' own records, and the series may have further members that aren't given here. A pair of members is compared in the methods that have both. The methods disagree on it if two put it in opposite orders, each by more than any stated margin, and it's otherwise too close to tell if one is within that margin. Signs are counted likewise. A percentage is null where the mean size is within the margin. Agreement between methods doesn't show that they're right.", "quantities": [{"quantity": "Ga 2p3/2 binding energy from the Fermi level, in eV", "methods_and_checks": ["Plane-wave PAW DFT in VASP 6.6.1, as the difference of total energies with and without a core hole, corrected on a surface for the hole's periodic images. Each functional takes the same structure, which r²SCAN+rVV10 in our DFT code relaxed, mostly from a learned potential's proposal. Each element's binding energies are tied to one measured line, so the functionals' agreement on their size shows little, and it's their changes between members that test them. The runs have a frozen core, and on our test molecules r²SCAN's 2p shifts of Al, Si, P and S were on average 6 to 7% larger than all-electron PySCF's, by up to 0.6 eV, and some metals' were off by as large a share or more. A small shift whose initial- and final-state parts nearly cancel can be off by a larger one. A member with unlike atoms of an element gives the sort that its note names. Unless the quantity names an element, that atom can be of another element from one member to the next, as the one that binds comes first. Outside metals each face has its own zero, its vacuum level, so a change of binding energy between faces includes that of their potentials, and spectra wouldn't show it as it stands. Members can differ in their site and coverage, and their own records have the known errors."], "members": [{"member": "bare Ru(0001)", "note": "2p3/2 of Ga in GaCl3, bonded to 3 Cl, and to 3 Ru of the surface; its sort is unchecked against measurements", "r²SCAN": 1117.42, "RPBE": 1117.28, "PBEsol": 1117.23}, {"member": "bare Rh(111)", "note": "2p3/2 of Ga in GaCl3, bonded to 3 Cl, and to Rh of the surface; its sort is unchecked against measurements", "r²SCAN": 1116.77, "RPBE": 1116.7, "PBEsol": 1116.64}, {"member": "bare Ir(111)", "note": "2p3/2 of Ga in GaCl3, bonded to 3 Cl, and to Ir of the surface; its sort is unchecked against measurements", "r²SCAN": 1116.79, "RPBE": 1116.73, "PBEsol": 1116.68}], "agreement": {"margin": 0.1, "all methods": {"on_each_member's_sign": {"agree": 3, "disagree": 0}, "on_each_pair's_order": {"agree": 2, "disagree": 0, "too_close_to_tell": 1}}, "RPBE against r²SCAN": {"on_each_member's_sign": {"agree": 3, "disagree": 0}, "on_each_pair's_order": {"agree": 2, "disagree": 0, "too_close_to_tell": 1}, "mean_difference": -0.09, "mean_absolute_difference_as_percent_of_the_mean_size": 0.0, "mean_absolute_difference_in_changes_between_members_as_percent_of_their_mean_size": 12.3}, "PBEsol against r²SCAN": {"on_each_member's_sign": {"agree": 3, "disagree": 0}, "on_each_pair's_order": {"agree": 2, "disagree": 0, "too_close_to_tell": 1}, "mean_difference": -0.143, "mean_absolute_difference_as_percent_of_the_mean_size": 0.0, "mean_absolute_difference_in_changes_between_members_as_percent_of_their_mean_size": 12.3}}}, {"quantity": "Cl 2p3/2 binding energy from the Fermi level, in eV", "methods_and_checks": ["Plane-wave PAW DFT in VASP 6.6.1, as the difference of total energies with and without a core hole, corrected on a surface for the hole's periodic images. Each functional takes the same structure, which r²SCAN+rVV10 in our DFT code relaxed, mostly from a learned potential's proposal. Each element's binding energies are tied to one measured line, so the functionals' agreement on their size shows little, and it's their changes between members that test them. The runs have a frozen core, and on our test molecules r²SCAN's 2p shifts of Al, Si, P and S were on average 6 to 7% larger than all-electron PySCF's, by up to 0.6 eV, and some metals' were off by as large a share or more. A small shift whose initial- and final-state parts nearly cancel can be off by a larger one. A member with unlike atoms of an element gives the sort that its note names. Unless the quantity names an element, that atom can be of another element from one member to the next, as the one that binds comes first. Outside metals each face has its own zero, its vacuum level, so a change of binding energy between faces includes that of their potentials, and spectra wouldn't show it as it stands. Members can differ in their site and coverage, and their own records have the known errors."], "members": [{"member": "bare Ru(0001)", "note": "2p3/2 of Cl in GaCl3, bonded to Ga, and to Ru of the surface; its sort is unchecked against measurements", "r²SCAN": 198.64, "RPBE": 198.62, "PBEsol": 198.62}, {"member": "bare Rh(111)", "note": "2p3/2 of Cl in GaCl3, bonded to Ga, and to Rh of the surface; its sort is unchecked against measurements", "r²SCAN": 198.07, "RPBE": 198.12, "PBEsol": 198.12}, {"member": "bare Ir(111)", "note": "2p3/2 of Cl in GaCl3, bonded to Ga, and to Ir of the surface; its sort is unchecked against measurements", "r²SCAN": 198.05, "RPBE": 198.12, "PBEsol": 198.14}], "agreement": {"margin": 0.1, "all methods": {"on_each_member's_sign": {"agree": 3, "disagree": 0}, "on_each_pair's_order": {"agree": 2, "disagree": 0, "too_close_to_tell": 1}}, "RPBE against r²SCAN": {"on_each_member's_sign": {"agree": 3, "disagree": 0}, "on_each_pair's_order": {"agree": 2, "disagree": 0, "too_close_to_tell": 1}, "mean_difference": 0.0333, "mean_absolute_difference_as_percent_of_the_mean_size": 0.0, "mean_absolute_difference_in_changes_between_members_as_percent_of_their_mean_size": 15.3}, "PBEsol against r²SCAN": {"on_each_member's_sign": {"agree": 3, "disagree": 0}, "on_each_pair's_order": {"agree": 2, "disagree": 0, "too_close_to_tell": 1}, "mean_difference": 0.04, "mean_absolute_difference_as_percent_of_the_mean_size": 0.0, "mean_absolute_difference_in_changes_between_members_as_percent_of_their_mean_size": 18.6}}}, {"quantity": "shift from the substrate's own line, of a surface atom that the species has changed, in eV", "methods_and_checks": ["Plane-wave PAW DFT in VASP 6.6.1, as the difference of total energies with and without a core hole, corrected on a surface for the hole's periodic images. Each functional takes the same structure, which r²SCAN+rVV10 in our DFT code relaxed, mostly from a learned potential's proposal. Each element's binding energies are tied to one measured line, so the functionals' agreement on their size shows little, and it's their changes between members that test them. The runs have a frozen core, and on our test molecules r²SCAN's 2p shifts of Al, Si, P and S were on average 6 to 7% larger than all-electron PySCF's, by up to 0.6 eV, and some metals' were off by as large a share or more. A small shift whose initial- and final-state parts nearly cancel can be off by a larger one. A member with unlike atoms of an element gives the sort that its note names. Unless the quantity names an element, that atom can be of another element from one member to the next, as the one that binds comes first. Outside metals each face has its own zero, its vacuum level, so a change of binding energy between faces includes that of their potentials, and spectra wouldn't show it as it stands. Members can differ in their site and coverage, and their own records have the known errors."], "members": [{"member": "bare Ru(0001)", "note": "3d5/2 of surface Ru bonded to 9 Ru, and to Ga and Cl of the species; its sort is unchecked against measurements", "r²SCAN": -0.33, "RPBE": -0.32, "PBEsol": -0.3}, {"member": "bare Rh(111)", "note": "3d5/2 of surface Rh bonded to 9 Rh, and to Ga of the species; its sort is unchecked against measurements", "r²SCAN": -0.23, "RPBE": -0.26, "PBEsol": -0.28}, {"member": "bare Ir(111)", "note": "4f7/2 of surface Ir bonded to 9 Ir, and to Ga of the species; its sort is unchecked against measurements", "r²SCAN": -0.38, "RPBE": -0.38, "PBEsol": -0.38}], "agreement": {"margin": 0.1, "all methods": {"on_each_member's_sign": {"agree": 3, "disagree": 0}, "on_each_pair's_order": {"agree": 0, "disagree": 0, "too_close_to_tell": 3}}, "RPBE against r²SCAN": {"on_each_member's_sign": {"agree": 3, "disagree": 0}, "on_each_pair's_order": {"agree": 1, "disagree": 0, "too_close_to_tell": 2}, "mean_difference": -0.00667, "mean_absolute_difference_as_percent_of_the_mean_size": 4.3, "mean_absolute_difference_in_changes_between_members_as_percent_of_their_mean_size": null}, "PBEsol against r²SCAN": {"on_each_member's_sign": {"agree": 3, "disagree": 0}, "on_each_pair's_order": {"agree": 0, "disagree": 0, "too_close_to_tell": 3}, "mean_difference": -0.00667, "mean_absolute_difference_as_percent_of_the_mean_size": 8.5, "mean_absolute_difference_in_changes_between_members_as_percent_of_their_mean_size": null}}}]}